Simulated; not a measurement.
{"formula": "BaMgZn2Ge2", "space_group": "P-3m1", "property": "optical response and colour of a metal", "method": {"name": "r²SCAN", "program": "dft", "known_error": "In our tests on 21 metals, its reflectance near 633 nm missed the measured one by 4 percentage points in the median, but by 19 to 28 in copper, TiN and AuAl₂, and in an earlier test by 38 in VN."}, "notes": ["The spectrum is that of independent particles, without local fields or spin–orbit coupling. The free electrons' damping isn't calculated, but taken as 0.1 eV. The transitions between bands are smeared by 0.1 eV, and their lifetimes, which would smooth peaks and dips, are left out.", "A reflectance is a flat surface's at normal incidence, and the colour is that of its mirror reflection in daylight. They and ε are means over polarisations. The film is free-standing and has that mean ε, and the sunlight is AM1.5G. The sphere is far smaller than the wavelength, and a value for a range is a mean over photon energy.", "The lowest plasmon is taken as the first energy at which ε₁ rises through zero with an ε₂ under 2, or under 5 if that zero is sharp. The strongest peak of energy loss can lie far higher. Over 8 eV ε₁ often grazes zero, so the plasmon can be many eV wide, and another zero could have counted. Its energy hasn't been tested against measurement."], "values": {"unscreened_plasma_energy_of_free_electrons_eV": 2.25, "least_unscreened_plasma_energy_over_polarisations_eV": 1.7, "polarisation_of_plasmon_and_onset": "across c", "lowest_plasmon_eV": 12.07, "interband_onset_eV": null, "reflectance_percent": {"450 nm": 54, "550 nm": 52, "633 nm": 49, "650 nm": 48}, "permittivity_at_633_nm": {"ε1": 19, "ε2": 19}, "interband_ε2": {"0.5 eV": 20, "0.75 eV": 15, "1 eV": 17, "1.25 eV": 20, "1.5 eV": 17, "2 eV": 21, "3 eV": 22, "5 eV": 5.9}, "colour_CIELAB": {"L*": 77, "a*": -1, "b*": -2, "C*": 2}, "sunlight_absorbed_by_an_opaque_piece_percent": 50, "daylight_through_a_10_nm_film_percent": 17, "width_of_hyperbolic_range_eV": 0.0, "absorption_of_a_small_sphere_in_water_um2_per_um3": {"400 to 700 nm": 9.0, "700 to 1350 nm": 3.9}, "mean_interband_ε2_from_800_to_2500_nm": 18}, "structure": {"cell": {"a": 4.329, "c": 8.116}, "sites": [["Ba", "1a", 0, 0, 0], ["Mg", "1b", 0, 0, 0.5], ["Zn", "2d", "1/3", "2/3", 0.3294], ["Ge", "2d", "1/3", "2/3", 0.721]], "relaxed_in": "r²SCAN", "starting_structure": "a calculated one from the Alexandria database"}, "ground_state": {"method": "r²SCAN", "program": "dft", "energy_above_hull_meV_per_atom": 49, "magnetic_order": "none"}, "notes_on_the_results": {"notes": ["The free electrons' plasma energy is 2.25 eV (2.5 across c and 1.7 along c). The plasmon is given for light polarised across c, where the crystal conducts best. That polarisation's ε₁ first rises through zero at 0.51 eV, but with an ε₂ of 19 that is too damped to count as a plasmon. The lowest zero that is sharp, or has little loss, is the plasmon at 12.07 eV.", "Up to 8 eV, the mean ε₂ of the transitions between bands has local peaks of 20 at 1.3 eV and 26 at 2.2 eV. For light polarised across c, the ε₂ of the transitions between bands is already over 1 at 0.3 eV, the lowest energy that is looked at, so no onset is given. A clear window, in which it stays under 1 just above the plasmon, is looked for only where the plasmon lies under 5 eV.", "At 633 nm, depending on the polarisation, it reflects 52% across c and 42% along c, a contrast of 9 points by the unrounded values.", "The absorption of a small sphere of it in water has no strong, clear peak between 0.5 and 5 eV, but rises to 67 μm² per μm³ by 5 eV. The sphere's plasmon needs ε₁ near −3.5 and a small ε₂.", "From 2.84 eV to 3.39 eV, ε₁ is negative for one polarisation and positive for another, and that is the widest of several such stretches. But to count as hyperbolic it has to be larger in size than ε₂ in both, and no such range is 0.05 eV wide. Within that stretch it comes nearest at 3.25 eV, where ε is −5.0 + 22i across c and 5.2 + 21i along c."]}, "run_times": {"this_property": ["r²SCAN single point with independent-particle optics (6 atoms, 576 k-points, 80 bands, k·p interpolation between the k-points): 51 s on 4 vCPUs (AMD EPYC)."]}}